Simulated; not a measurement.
{"formula": "Al2SbAs", "space_group": "P-4m2", "property": "a dopant's or impurity's charge states, levels and formation energy", "of": {"defect": "La on Al's site"}, "series": ["Guests on Al's site in Al2SbAs (P-4m2)", "La on Al's site in different crystals"], "results": {"r²SCAN+rVV10": {"method": {"name": "r²SCAN+rVV10 supercell at one k-point, searched from several starting structures in PBEsol, corrected for its size, and set against HSE06's band edges", "program": "VASP 6.6.1 for the supercells and the alignment of the band edges, and our DFT code for the host's permittivities, gap in HSE06 and competing phases, with our own scripts for the search, the relaxations and the size correction", "known_error": "As it's run here, against 16 measured levels of s and p elements on a site (12 in Si or Ge), this method was 0.09 eV off on average, or 7% of the gap (34% at worst), where guessing mid-gap is 31% off. That passed our mark. It gave no value for 2 more. The tests of the method as it's run here weren't blind: the calculation, and our rules for which values count, were refined after results on those cases had been seen, though nothing was fitted to them. Formation energies were checked only for 8 interstitial 3d metals in Si, and were 0.43 eV (16%) from measured ones on average, and mostly too low.", "formation_energies": "They are VASP's, all raised by 0.02 eV, which is our DFT code's difference from it on single points at a charge of 0, each with its own elements. That is because VASP's PAW files here are lighter."}, "values": {"host_band_gap_in_HSE06_eV": 1.33, "stable_charges": [0], "further_charges_may_be_stable": true, "transition_levels": [], "formation_energy_with_fermi_level_at_valence_band_top_eV": {"0": 2.33, "-1": 4.04}, "formation_energy_with_fermi_level_in_mid_gap_eV": 2.33, "growth_for_these_energies": {"favours_the_defect": "most", "chemical_potentials_from_elements_at_0_K_eV": {"La": -2.54, "Al": 0.0}, "in_equilibrium_with": ["the phases into which the crystal would decompose, in its place", "solid AlSb from the Materials Project", "solid LaSb from the Materials Project"]}}, "bader_charges": {"method": "Bader's partition of r²SCAN+rVV10's density in our DFT code, on VASP's structures and spins, in units of e. They are usually much smaller than formal charges.", "by_the_cell's_charge": {"0": {"guest": 1.57, "atom_that_it_replaces": 1.99, "nearest_neighbours": [{"element": "Al", "count": 2, "mean_charge": 1.93, "in_the_perfect_crystal": 1.98}, {"element": "Sb", "count": 2, "mean_charge": -1.76, "in_the_perfect_crystal": -1.91}, {"element": "As", "count": 2, "mean_charge": -1.97, "in_the_perfect_crystal": -2.06}]}}}, "second_code": {"method": "Our DFT code repeated the stable states in r²SCAN+rVV10 as single points on VASP's structures and spins, with its own PAW files and its own energies of the elements. It then searched each for a lower electronic state, with the spin free and the atoms held. The structures, the band edges, any change in a larger supercell and any hydrogen-like estimate are taken from the first calculation, so those aren't checked. For a localised carrier only the closed shell at its structure was repeated, since its energy is taken from that.", "formation_energy_from_the_elements_in_mid_gap": {"VASP_eV": -0.23, "dft_eV": -0.21, "difference_as_percent": 7.9}, "search_by_charge": {"0": "It found no state more than 0.05 eV lower."}}}, "HSE06": {"method": {"name": "HSE06 supercell at one k-point, with the atoms relaxed from where r²SCAN+rVV10 left them after a search in PBEsol, and corrected for its size", "program": "Our DFT code, after the semilocal runs in VASP 6.6.1, with our own scripts for the search, the relaxations and the size correction", "known_error": "As it's run here, against 18 measured levels of s and p elements on a site (13 in Si or Ge), this method was 0.08 eV off on average, or 9% of the gap (36% at worst), and mostly too high, where guessing mid-gap is 32% off. That passed our mark. The tests of the method as it's run here weren't blind: the calculation, and our rules for which values count, were refined after results on those cases had been seen, though nothing was fitted to them."}, "values": {"host_band_gap_eV": 1.34, "stable_charges": null, "transition_levels": [{"charges": "+1/0", "above_valence_band_eV": null, "below_conduction_band_eV": null}]}}, "DD-RSH-CAM": {"method": {"name": "DD-RSH-CAM supercell at one k-point, with the atoms relaxed from where r²SCAN+rVV10 left them after a search in PBEsol, and corrected for its size", "program": "Our DFT code, after the semilocal runs in VASP 6.6.1, with our own scripts for the search, the relaxations and the size correction", "known_error": "As it's run here, against 16 measured levels of s and p elements on a site (13 in Si or Ge), this method was 0.10 eV off on average, or 10% of the gap (42% at worst), and mostly too high, where guessing mid-gap is 31% off. That passed our mark. It gave no value for 2 more. The tests of the method as it's run here weren't blind: the calculation, and our rules for which values count, were refined after results on those cases had been seen, though nothing was fitted to them."}, "values": {"host_band_gap_eV": 1.42, "stable_charges": null, "transition_levels": [{"charges": "+1/0", "above_valence_band_eV": null, "below_conduction_band_eV": null}]}}}, "agreement": "This defect has settled charges or levels only in r²SCAN+rVV10, so no other functional confirms them.", "formation_energy_from_the_elements_in_mid_gap": {"about": "The guest comes from its element at 0 K, and any atom that it replaces returns to its own, so no compound limits their chemical potentials. The Fermi level is in the middle of HSE06's gap, and each method has its own lowest charge there. The elements have r²SCAN's structures and magnetic orders in each method, but for weak moments and moves worth under 0.05 eV, and any change that r²SCAN found in a larger supercell is added in each. Unless it's noted otherwise, the r²SCAN and rev-vdW-DF2 values are VASP's, shifted by our DFT code's difference from it on single points in r²SCAN. The HSE06 value comes from the same code and supercells as its levels, with no dispersion forces. The rev-vdW-DF2 value comes from single points in VASP on r²SCAN's structures and spins, at each charge within 0.5 eV of the lowest in r²SCAN. HSE06's and rev-vdW-DF2's formation energies haven't been checked against measurements.", "r²SCAN+rVV10": {"program": "VASP, shifted towards our DFT code", "charge": 0, "energy_eV": -0.21}, "HSE06": {"no_value": "It isn't settled in this method."}, "rev-vdW-DF2": {"program": "VASP, shifted towards our DFT code", "charge": 0, "energy_eV": 0.11}, "agreement": {"on_the_sign": "they disagree", "spread_eV": 0.32, "spread_as_percent_of_the_mean_size": 200}}, "explaining_quantities": {"about": "These are for the first supercell, and the charges that came out stable, except those whose energy is only an estimate. Each functional relaxes from the last one's structure, and stops once it's predicted to gain under 8 meV more (16 in r²SCAN, after its first step), so distances may be a few hundredths of an Å off its own minimum, or still the last one's. One k-point can split bonds that should be equal, by as much as 6% for a soft centre in a narrow gap, and so a splitting of that size doesn't show a real distortion. A guest's move off its site may be false too. Orbitals are Kohn–Sham ones at the supercell's one k-point, which misses the band edges, and count from that functional's own valence-band top with no correction for the cell's charge, so they aren't transition levels. The nearest atoms needn't all be bonded.", "host_band_edges_on_r²SCAN+rVV10's_structure_with_the_mean_potentials_aligned": {"r²SCAN+rVV10": {"valence_band_top_eV": 0.0, "conduction_band_bottom_eV": 1.02}, "HSE06": {"valence_band_top_eV": -0.25, "conduction_band_bottom_eV": 1.08}}, "host_static_permittivity_in_r²SCAN_principal_values": [11.1, 11.1, 11.2], "r²SCAN+rVV10": {"moments_and_shares": "within VASP's atomic spheres", "nearest_atoms_of_the_replaced_atom_Å": {"As": [2.49, 2.5], "Sb": [2.63, 2.63]}, "by_charge": {"+1": {"is_settled": false, "nearest_atoms_Å": {"As": [2.83, 2.83], "Sb": [3.09, 3.31], "Al": [3.37, 3.39, 3.45]}, "guest_off_its_site_Å": 1.08, "largest_move_of_a_host_atom_Å": 0.56, "percent_of_the_trapped_carrier_on_the_guest": 18}, "0": {"nearest_atoms_Å": {"As": [2.84, 2.85], "Sb": [3.0, 3.29], "Al": [3.41, 3.44, 3.52]}, "guest_off_its_site_Å": 0.99, "largest_move_of_a_host_atom_Å": 0.51, "the_cell's_moment_μB": 0, "highest_filled_orbital": {"eV": -0.06, "percent_on_the_guest": 17}, "lowest_empty_orbital": {"eV": 1.47, "percent_on_the_guest": 16}}}}, "HSE06": {"moments_and_shares": "Hirshfeld's and Voronoi's, in our DFT code", "nearest_atoms_of_the_replaced_atom_Å": {"As": [2.5, 2.5], "Sb": [2.62, 2.62]}, "by_charge": {"+1": {"is_settled": false, "nearest_atoms_Å": {"As": [2.83, 2.83], "Sb": [3.1, 3.32], "Al": [3.37, 3.39, 3.43]}, "guest_off_its_site_Å": 1.1, "largest_move_of_a_host_atom_Å": 0.6, "the_cell's_moment_μB": 1, "moment_on_the_guest_μB": 0.12, "highest_filled_orbital": {"eV": -0.33, "percent_on_the_guest": 4}, "lowest_empty_orbital": {"eV": 0.45, "percent_on_the_guest": 11}}, "0": {"is_settled": false, "nearest_atoms_Å": {"As": [2.84, 2.84], "Sb": [2.98, 3.22], "Al": [3.45, 3.48]}, "guest_off_its_site_Å": 0.91, "largest_move_of_a_host_atom_Å": 0.51, "the_cell's_moment_μB": 0, "highest_filled_orbital": {"eV": -0.12, "percent_on_the_guest": 10}, "lowest_empty_orbital": {"eV": 1.8, "percent_on_the_guest": 7}}}}, "DD-RSH-CAM": {"moments_and_shares": "Hirshfeld's and Voronoi's, in our DFT code", "nearest_atoms_of_the_replaced_atom_Å": {"As": [2.5, 2.5], "Sb": [2.62, 2.62]}, "by_charge": {"+1": {"is_settled": false, "nearest_atoms_Å": {"As": [2.83, 2.84], "Sb": [3.1, 3.32], "Al": [3.36, 3.38, 3.41]}, "guest_off_its_site_Å": 1.11, "largest_move_of_a_host_atom_Å": 0.6, "the_cell's_moment_μB": 1, "moment_on_the_guest_μB": 0.12, "highest_filled_orbital": {"eV": -0.32, "percent_on_the_guest": 4}, "lowest_empty_orbital": {"eV": 0.56, "percent_on_the_guest": 11}}, "0": {"is_settled": false, "nearest_atoms_Å": {"As": [2.84, 2.85], "Sb": [2.99, 3.23], "Al": [3.43, 3.47, 3.53]}, "guest_off_its_site_Å": 0.93, "largest_move_of_a_host_atom_Å": 0.51, "the_cell's_moment_μB": 0, "highest_filled_orbital": {"eV": -0.11, "percent_on_the_guest": 10}, "lowest_empty_orbital": {"eV": 1.87, "percent_on_the_guest": 7}}}}}, "structure": {"host": {"relaxed_in": "r²SCAN+rVV10", "relaxed_by": "our DFT code", "cell": {"a": 4.179, "c": 5.918}, "sites": [["Al", "2g", 0, 0.5, 0.2691], ["Sb", "1a", 0, 0, 0], ["As", "1c", 0.5, 0.5, 0.5]], "starting_structure": "an ordered model of a disordered alloy, made by putting other elements into a structure from the Materials Project or the Crystallography Open Database and relaxing it with the learned potential PET-OMat"}, "defect_in_r²SCAN+rVV10": {"supercell_vectors_Å": [[-4.179, -8.358, -5.918], [4.179, -8.358, 5.918], [-8.358, 4.179, 5.918]], "the_16_nearest_atoms_from_the_guest_by_charge_Å": {"+1, not settled": [["As", -2.52, -0.94, 0.85], ["As", 2.51, -0.9, 0.94], ["Sb", 0.01, 1.61, -2.63], ["Sb", -0.03, -2.56, -2.09], ["Al", -2.31, 1.18, 2.15], ["Al", 2.26, 1.22, 2.21], ["Al", 0.0, 3.4, -0.57], ["Sb", -0.03, 1.21, 3.55], ["As", -2.14, 3.23, 0.69], ["As", 2.07, 3.28, 0.79], ["Al", 2.16, -3.0, 2.14], ["Al", -2.19, -3.02, 2.1], ["Al", 4.36, -0.84, -0.61], ["Al", -4.43, -0.87, -0.64], ["Sb", -0.02, -2.95, 3.61], ["Al", -2.21, 1.24, -3.95]], "0": [["As", -2.55, -0.86, 0.9], ["As", 2.56, -0.81, 0.96], ["Sb", 0.05, 1.56, -2.56], ["Sb", -0.05, -2.55, -2.07], ["Al", -2.3, 1.28, 2.16], ["Al", 2.29, 1.32, 2.21], ["Al", 0.02, 3.46, -0.66], ["Sb", -0.01, 1.3, 3.57], ["As", -2.11, 3.32, 0.68], ["As", 2.07, 3.37, 0.78], ["Al", -2.18, -2.94, 2.14], ["Al", 2.2, -2.91, 2.17], ["Al", 4.38, -0.74, -0.6], ["Al", -4.43, -0.77, -0.63], ["Sb", 0.0, -2.86, 3.63], ["Al", -2.14, 1.34, -3.91]]}}}, "notes": {"on all the methods": ["Charges from +2 to −2 were calculated, in a supercell of 48 atoms whose images lie 11.1 Å apart. There, at one mean-value k-point, away from Γ, VASP relaxed 84 defect structures with PBEsol, and then, with r²SCAN+rVV10, the best at each charge that the defect held. A relaxation stops, often at its first step in the second functional, once it is predicted to gain under 4 meV more in the first or 8 meV in the second (16 after its first step), and that gain is counted. One that runs out of steps may have up to 50 meV left. The size correction (after Kumagai and Oba) uses a static permittivity of 11.1 to 11.2 by axis. Of the structures in PBEsol, 48 began from random distortions, at charges of +2, +1, 0 and −1, and two of these came to no usable end. Where PBEsol left other forms near the best there, the lowest few were relaxed in r²SCAN+rVV10 too. Last, nine in PBEsol began from the best structure of a nearby charge. That stage found no clearly lower state that is counted.", "An electron that might trap itself beside it wasn't sought.", "Only the nearest neighbours are listed, so longer bonds may be left out.", "Every value leaves out spin–orbit coupling, which in r²SCAN+rVV10 narrows the host's gap by 0.17 eV (17%).", "The host was relaxed with its symmetry kept. On a coarser k-mesh that both codes took, VASP's gap with the supercell's PAW files differs from our DFT code's in HSE06 by +0.025 eV (+1.9%), and in DD-RSH-CAM by +0.101 eV (+7.2%). The conduction-band bottom is set by our DFT code's gap, so depths below it from VASP's cells would change by as much against VASP's own.", "DD-RSH-CAM's share of exact exchange comes from the electronic permittivity in r²SCAN, and wasn't made self-consistent. Fitted to the screening in the random-phase approximation on r²SCAN's bands, its inverse range is 1.17 Å⁻¹.", "The search can still miss a lower structure. In 91 settled defects of a random sample, twelve further random starting structures at each charge that they held lowered the least energy at some Fermi level by over 0.1 eV in 11, in r²SCAN's first supercell. The median of those falls was 0.4 eV (17% of the gap), and the largest 1.9 eV. Counting unstable charges too, 27 of 424 states fell by over 0.1 eV. This record's values include no such further random structures.", "These energies are the first supercell's alone, at one k-point. ", "To scale any error here, 0.1 eV is 7.5% of this crystal's gap in HSE06. The tests and other runs of ours that the methods' notes cite mostly used earlier builds of the programs."], "on r²SCAN+rVV10": ["Aligned by the mean electrostatic potential, HSE06's valence-band top lies 0.25 eV below r²SCAN+rVV10's, and its conduction-band bottom 0.06 eV above r²SCAN+rVV10's, whose gap is 1.02 eV with the supercell's settings. Unless it is said below, a deep level stays put while those edges move, so its depth changes by that edge's shift.", "With r²SCAN+rVV10, VASP also ran the states that are stable or nearly so in a larger supercell, of 96 atoms whose images lie 14.5 Å apart, but at a charge of +1, a carrier that was held in the first cell didn't stay localised there by our test, which can be too strict. So they all keep the first cell's energies, of which that state's is less sure than usual. In the larger cell the trapped hole spread out. So it isn't settled that the hole traps itself, and its trapped structure may come from the first cell's small size.", "No negative state was found to be stable in the gap (though the crossing (0/−1) lies only 0.38 eV inside the conduction band).", "At a charge of 0, it has 2 As at 2.85 Å, 2 Sb at 3.00 to 3.29 Å and 2 Al at 3.41 to 3.44 Å, where Al had 2 As at 2.50 Å and 2 Sb at 2.63 Å, and lies 1.0 Å off the site. At a charge of +1 the defect has the localised hole. 39% of its orbital is on one Sb, with 18% on one La and 17% in all on two more Sb nearby. The first Sb's 3 bonds to Al, of 2.57 to 2.68 Å, lengthen by 0.04 Å, and its bond to La, of 3.00 Å, lengthens by 0.09 Å.", "These energies put the crystal 37 meV per atom above its competing phases of other formulas, so it is taken as level with them, which narrows the chemical potentials' range or fixes them.", "Where La has a partly filled d or f shell, its levels are less sure, since r²SCAN misplaces such a shell.", "These further numbers aren't settled. The distortion that traps the hole costs 0.20 eV, so that its light would peak at 1.04 eV.", "At a charge of +1 the hole was trapped only in the first supercell, so it may be shallow, and that charge's energy and levels aren't settled. Whether a charge more positive than 0 is stable isn't known, since that turns on an energy that this method can't give.", "These numbers aren't settled, and are only for information. With the Fermi level at the valence-band top, the formation energy came out at 2.24 eV at a charge of +1. A localised carrier's energy is from an orbital of the distorted cell without it, and moves with its band edge from r²SCAN to HSE06. Counted from the valence-band top, the runs put the level (+1/0) at 0.09 eV.", "With the Fermi level at the valence-band top, the formation energy is 6.18 eV at a charge of −2. By these runs that charge is never stable, and in a larger cell the defect may not keep it.", "The supercell's shape and volume were held, and the strain around this La reaches its images, so the formation energies may be too high or too low.", "The chemical potentials rest on energies at 0 K in r²SCAN+rVV10, by our DFT code, of the elements, the host and any competing phases, each relaxed within its symmetry and searched for lower magnetic states in small cells. Those phases were picked from lists of known and predicted crystals by earlier calculations and learned potentials' estimates, so one may have been missed. Unmeasured cells that seem to be only the host with a little of the guest weren't counted.", "The formation energy depends only on the difference between the two chemical potentials, and other pairs may give the same."], "on HSE06": ["Our DFT code then relaxed the perfect cell and six of the defect's structures in HSE06, on the same lattice but without dispersion forces. The perfect cell's atoms moved by up to 0.01 Å, which gained 0.01 eV, and the defect's structures were given the same moves beforehand. The valence-band top and the gap of 1.34 eV are HSE06's by our DFT code for the crystal's own cell, whose atoms were relaxed likewise, but on a k-mesh and with its symmetry kept. That widened the gap by 0.01 eV.", "A carrier is widely spread in the hybrid. In so small a cell such a hole's exchange with itself and the size correction tend to make its level too deep, and it may really be shallow. The levels beside a charge of +1 aren't settled.", "At each structure's end our DFT code searched for a lower electronic state, with the net spin free. The atoms were held in that search, so it can miss a state that is lower only once they have moved. For the states that count it found none more than 0.03 eV lower.", "With r²SCAN+rVV10, VASP also ran the states that are stable or nearly so in a larger supercell, of 96 atoms whose images lie 14.5 Å apart, but at a charge of +1, a carrier that was held in the first cell didn't stay localised there by our test, which can be too strict. So they all keep the first cell's energies, of which that state's is less sure than usual.", "As the Fermi level rises through the gap, the defect's charge seems to go from +1 to 0. (+1/0) isn't settled, and came out 0.00 eV above the valence-band top and 1.34 eV below the conduction-band bottom. No negative state was found to be stable in the gap (though the crossing (0/−1) lies only 0.37 eV inside the conduction band).", "Counting from the valence-band top, the study from r²SCAN+rVV10's energies, in HSE06's gap of 1.33 eV on r²SCAN's structure, has (+1/0) at 0.09 eV. That study's energy at a charge of +1 isn't plain r²SCAN's, whose self-interaction tends to spread a carrier. The trapped hole's energy is taken from its orbital, as calculated in the same structure without that carrier. Not all of that study's levels are settled.", "At a charge of 0, it has 2 As at 2.84 Å, 2 Sb at 2.98 to 3.22 Å and 1 Al at 3.45 Å, where Al had 2 As at 2.50 Å and 2 Sb at 2.62 Å, and lies 0.9 Å off the site. At a charge of +1, with one unpaired electron and 42% of the atoms' spin on one Sb, it has 2 As at 2.83 Å, 2 Sb at 3.10 to 3.32 Å and 3 Al at 3.37 to 3.43 Å, where Al had 2 As at 2.50 Å and 2 Sb at 2.62 Å, and lies 1.1 Å off the site.", "At a charge of +2 it can rearrange, but the best such structure that was found misses being stable by 0.34 eV where it comes nearest: it has 2 As at 2.97 to 3.08 Å and 2 Sb at 3.03 Å, where Al had 2 As at 2.50 Å and 2 Sb at 2.62 Å, and lies 1.0 Å off the site, and 2 Sb atoms have moved 0.8 to 0.9 Å away from the defect's site.", "The defect's own relaxation in HSE06 gained 0.03 eV at +2, 0.03 eV at +1, 0.03 eV at 0, 0.01 eV at −1 and 0.02 eV at −2. At a charge of +1 a carrier has a wide orbital, which in so small a cell gains up to 0.11 eV too much by exchange with itself, so it may be bound that much less.", "Where La has a partly filled d or f shell, its levels are less sure, since its starting structures and spins come from semilocal functionals, and a hybrid too can misplace such a shell.", "The search can miss holes that are trapped on separate anions, and the hybrid was given a further start for them only where its notes say so, on one choice of atoms. So a state with several holes may lie lower than any here, by some tenths of an eV or more, which would move or add levels on the valence band's side."], "on DD-RSH-CAM": ["Our DFT code then relaxed the perfect cell and six of the defect's structures in DD-RSH-CAM, on the same lattice but without dispersion forces. The perfect cell's atoms moved by up to 0.01 Å, which gained 0.00 eV, and the defect's structures were given the same moves beforehand. The valence-band top and the gap of 1.42 eV are DD-RSH-CAM's by our DFT code for the crystal's own cell, whose atoms were relaxed likewise, but on a k-mesh and with its symmetry kept. That widened the gap by 0.01 eV. DD-RSH-CAM's share of exact exchange falls from 100% at short range to 11% at long range, which is the inverse of the crystal's electronic permittivity, and is half way between at 0.4 Å.", "A carrier is widely spread in the hybrid. In so small a cell such a hole's exchange with itself and the size correction tend to make its level too deep, and it may really be shallow. The levels beside a charge of +1 aren't settled.", "At each structure's end our DFT code searched for a lower electronic state, with the net spin free. The atoms were held in that search, so it can miss a state that is lower only once they have moved. For the states that count it found none more than 0.03 eV lower.", "With r²SCAN+rVV10, VASP also ran the states that are stable or nearly so in a larger supercell, of 96 atoms whose images lie 14.5 Å apart, but at a charge of +1, a carrier that was held in the first cell didn't stay localised there by our test, which can be too strict. So they all keep the first cell's energies, of which that state's is less sure than usual.", "As the Fermi level rises through the gap, the defect's charge seems to go from +1 to 0. (+1/0) isn't settled, and came out 0.07 eV above the valence-band top and 1.35 eV below the conduction-band bottom. No negative state was found to be stable in the gap (though the crossing (0/−1) lies only 0.28 eV inside the conduction band).", "Counting from the valence-band top, the study from r²SCAN+rVV10's energies, in HSE06's gap of 1.3 eV, has (+1/0) at 0.09 eV. That puts (+1/0) 1.24 eV below HSE06's conduction-band bottom. That study's energy at a charge of +1 isn't plain r²SCAN's, whose self-interaction tends to spread a carrier. The trapped hole's energy is taken from its orbital, as calculated in the same structure without that carrier. Not all of that study's levels are settled.", "At a charge of 0, it has 2 As at 2.84 Å, 2 Sb at 2.99 to 3.23 Å and 1 Al at 3.43 Å, where Al had 2 As at 2.50 Å and 2 Sb at 2.62 Å, and lies 0.9 Å off the site. At a charge of +1, with one unpaired electron and 41% of the atoms' spin on one Sb, it has 2 As at 2.83 Å, 2 Sb at 3.10 to 3.32 Å and 3 Al at 3.36 to 3.41 Å, where Al had 2 As at 2.50 Å and 2 Sb at 2.62 Å, and lies 1.1 Å off the site.", "At a charge of +2 it can rearrange, but the best such structure that was found misses being stable by 0.25 eV where it comes nearest: it has 2 As at 2.97 to 3.09 Å and 2 Sb at 3.03 Å, where Al had 2 As at 2.50 Å and 2 Sb at 2.62 Å, and lies 1.0 Å off the site, and 2 Sb atoms have moved 0.8 to 0.9 Å away from the defect's site.", "The defect's own relaxation in DD-RSH-CAM gained 0.03 eV at +2, 0.02 eV at +1, 0.02 eV at 0, 0.01 eV at −1 and 0.02 eV at −2. At a charge of +1 a carrier has a wide orbital, which in so small a cell gains up to 0.18 eV too much by exchange with itself, so it may be bound that much less.", "Where La has a partly filled d or f shell, its levels are less sure, since its starting structures and spins come from semilocal functionals, and a hybrid too can misplace such a shell.", "The search can miss holes that are trapped on separate anions, and the hybrid was given a further start for them only where its notes say so, on one choice of atoms. So a state with several holes may lie lower than any here, by some tenths of an eV or more, which would move or add levels on the valence band's side."]}, "run_times": ["HSE06 single point, with a search for lower states, in our DFT code (48 atoms): 80 s on 8 vCPUs (AMD EPYC).", "HSE06 relaxation, with a search for lower states, in our DFT code, 7 runs (48 atoms): 55 to 388 s each on 8 vCPUs (AMD EPYC, Intel Xeon).", "HSE06 band edges of the host in our DFT code (4 atoms): 5 s on 16 vCPUs (AMD EPYC).", "HSE06 relaxation of the host's own cell in our DFT code (4 atoms): 9 s on 8 vCPUs (AMD EPYC).", "HSE06 band edges of the host in our DFT code (4 atoms): 7 s on 8 vCPUs (AMD EPYC).", "DD-RSH-CAM single point, with a search for lower states, in our DFT code (48 atoms): 116 s on 8 vCPUs (AMD EPYC).", "DD-RSH-CAM relaxation, with a search for lower states, in our DFT code, 7 runs (48 atoms): 111 to 346 s each on 8 vCPUs (AMD EPYC, Intel Xeon).", "DD-RSH-CAM band edges of the host in our DFT code (4 atoms): 6 s on 16 vCPUs (AMD EPYC).", "DD-RSH-CAM relaxation of the host's own cell in our DFT code (4 atoms): 16 s on 8 vCPUs (Intel Xeon).", "DD-RSH-CAM band edges of the host in our DFT code (4 atoms): 11 s on 8 vCPUs (AMD EPYC).", "HSE06 single point of a reference in our DFT code, 2 runs (1 to 4 atoms): 11 to 62 s each on 8 vCPUs (AMD EPYC).", "r²SCAN+rVV10 single point, with a search for lower states, in our DFT code, 3 runs (48 atoms): 30 to 105 s each on 8 vCPUs (AMD EPYC, Intel Xeon).", "r²SCAN+rVV10 single point of a reference in our DFT code, 2 runs (1 to 4 atoms): 4 to 5 s each on 8 vCPUs (AMD EPYC)."]}